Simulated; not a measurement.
{"formula": "Zr2FeP2", "space_group": "C2/m", "property": "relaxed structure and formation energy", "method": {"name": "r²SCAN", "program": "dft", "known_error": "On magnetic metals in our tests, it missed measured formation enthalpies by 0.08 eV per atom and volumes by 2% on average. Its competing phases and elements may have used any of our builds. Put on one zero, their energies agreed within 0.13 meV per atom in nine of ten, but about one magnetic run in fifty ended in another state."}, "notes": ["A learned potential took the relaxation's first steps, and DFT finished it. No distortion of lower symmetry was looked for, except any that an order of spins or orbitals brings, so the crystal may be unstable against one.", "The hull is built from a list of measured and predicted phases of these elements, in the same method. Most of those were relaxed by a learned potential and then loosely by DFT, which in a few left the potential's cell as it was.", "In our tests the cohesive energies of 22 transition metals missed by 0.4 eV per atom on average, and a compound carries its elements' errors in proportion.", "The states at the Fermi level are averaged over about 0.1 eV.", "A label such as Zr1 counts that element's sites, in the structure's order.", "The formation energy is relative to ω-Zr (lower in r²SCAN than its usual form), ferromagnetic bcc Fe and black P (measured enthalpies usually start from red P or else from white P, which lies higher).", "r²SCAN puts the magnetic metals Cr, Fe and Co too low in energy beside many of their compounds, so one that has been made can seem unstable, most of all where that element is among its competing phases. In our tests, the formation energies of CoSb, Co₂P, Zr₂Co, HfCo₂, FeGe, FeSi and Cr₃Si lay about 0.1 to 0.2 eV per atom above measured ones, but those of Pt's alloys with Cr or Fe (CrPt₃, FePt, FePt₃ and Fe₃Pt) lay about as far below.", "r²SCAN can give a metal moments that are too large, or that the real one lacks, and can choose the wrong order."], "structure": {"cell": {"a": 6.683, "b": 3.889, "c": 12.445, "beta": 90.12}, "sites": [["Zr", "4i", 0.3321, 0, 0.3857], ["Zr", "4i", 0.3344, 0, 0.115], ["Fe", "4i", 0.0043, 0, 0.2277], ["P", "2a", 0, 0, 0], ["P", "2c", 0, 0, 0.5], ["P", "4i", 0.3325, 0, 0.7476]], "relaxed_in": "r²SCAN", "before_relaxation": {"source": "a guess, made by putting other elements into another crystal's structure, and relaxing or resizing it with learned potentials", "space_group": "P6_3/mmc", "cell": {"a": 3.843, "c": 12.657}, "sites": [["Zr", "4f", "1/3", "2/3", 0.6139], ["Fe", "2b", 0, 0, 0.25], ["P", "2a", 0, 0, 0], ["P", "2c", "1/3", "2/3", 0.25]]}}, "values": {"formation_energy_eV_per_atom": -1.167, "energy_above_hull_meV_per_atom": 79, "cohesive_energy_eV_per_atom": 5.73, "band_gap_eV": 0.0, "states_at_fermi_level_per_eV_per_atom": 0.2, "unenhanced_sommerfeld_coefficient_mJ_per_K2_per_mol_of_atoms": 0.48, "density_g_per_cm3": 6.17, "volume_Å3_per_atom": 16.17, "magnetic_order": "antiferromagnetic", "kind_of_order_is_decided_in_this_method": true, "net_moment_μB_per_formula_unit": 0.0, "dimensions_of_bonding": 3, "is_polar": false, "nearest_neighbours_Å": {"Fe–P": 2.25, "Zr–Fe": 2.62, "Zr–P": 2.64}, "neighbours": {"Zr1": "6 P at 2.64 to 2.79 Å, 3 Fe (1 at 2.94 and 2 at 3.00 Å) and 4 Zr (1 at 3.37 and 3 at 3.62 Å) [ZrP₆ octahedron, angles 88 to 94°]", "Zr2": "3 Fe (1 at 2.62 and 2 at 2.65 Å), 6 P at 2.65 to 2.82 Å and 4 Zr (1 at 3.37, 1 at 3.62 and 2 at 3.64 Å) [ZrP₆ octahedron, angles 87 to 94°]", "Fe": "4 P (2 at 2.25, 1 at 2.27 and 1 at 2.83 Å) and 6 Zr at 2.62 to 3.00 Å [FeP₄ tetrahedron, uneven bonds, angles 97 to 120°; 1 more P at 3.39 Å]", "P1": "6 Zr (2 at 2.65 and 4 at 2.66 Å) and 2 Fe at 2.83 Å", "P2": "6 Zr (2 at 2.64 and 4 at 2.66 Å)", "P3": "3 Fe (2 at 2.25 and 1 at 2.27 Å) and 6 Zr at 2.78 to 2.82 Å"}, "shortest_distances_of_other_pairs_Å": {"Fe–Fe": 3.87}, "lowest_mixture_of_other_formulas": [{"formula": "ZrP", "space_group": "P6_3/mmc", "share_of_atoms": 0.8, "formation_energy_eV_per_atom": -1.557, "structure_is_from": "the Materials Project"}, {"formula": "Fe", "share_of_atoms": 0.2}], "energy_above_that_mixture_meV_per_atom": 79}, "notes_on_the_results": {"notes": ["The crystal's relaxation began in space group P6_3/mmc with 10 atoms in the primitive cell, and didn't keep that symmetry.", "Through its 6 P, Zr1 shares a face with 1 Zr, edges with 9 Zr and 3 Fe, and corners with 9 Zr (Zr–P–Zr 133 to 180°) and 3 Fe. Through its 6 P, Zr2 shares faces with 1 Zr and 3 Fe, edges with 9 Zr, and corners with 9 Zr (Zr–P–Zr 133 to 180°) and 6 Fe. Through its 4 P, Fe shares faces with 3 Zr, edges with 3 Zr, and corners with 9 Zr and 7 Fe (Fe–P–Fe 117 to 180°).", "Another structure of this formula, one built by analogy with a form of Zr₂NiP₂, in space group P6_3/mmc, lies 25 meV per atom above the crystal.", "Against the structure on which the magnetic orders were first compared, the lowest one's relaxation shifts atoms by up to 0.28 Å.", "It has no gap, as the valence and conduction bands overlap, by at least 0.23 eV."]}, "run_times": {"relaxation_and_ground_state": ["The learned potential PET-OMat, first guess at the structure, which DFT may not use (10 atoms): 10 s on 4 vCPUs (AMD EPYC).", "r²SCAN single point, 13 runs (10 atoms): from 6 s (243 k-points, light settings) to 17 s (676 k-points, spin-polarised) on 4 vCPUs (AMD EPYC), summing to 2.3 min.", "r²SCAN single point, 14 runs (spin-polarised): from 12 s (20 atoms, 162 k-points, light settings) to 58 s (40 atoms, 108 k-points, light settings) on 16 vCPUs, summing to 5.8 min.", "r²SCAN relaxation, 4 runs (spin-polarised): from 7 s (10 atoms, 300 k-points, 5 steps) to 51 s (20 atoms, 120 k-points, 11 steps) on 16 vCPUs (AMD EPYC), summing to 95 s.", "r²SCAN single point with band energies, 3 runs (20 atoms, 392 k-points, spin-polarised): from 40 s (bands at 23 k-points) to 71 s (bands at 214 k-points) on 16 vCPUs (AMD EPYC), summing to 2.5 min.", "Together these used 2.8 vCPU-hours."]}}